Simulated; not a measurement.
{"formula": "HfIr2Si2", "space_group": "P4/nmm", "property": "orbital make-up of the electronic states", "method": {"name": "r²SCAN, with Löwdin's projections of the states", "program": "our DFT code", "known_error": "In our tests on 61 crystals, our DFT code and VASP agreed within 0.05 eV on a centre and 1 point on a share nine times in ten, but another choice of orbitals often changes a share by 10 to 60% of itself, and typically moves a centre by 0.1 eV, or by 0.3 for an early metal's d and 0.7 for a metal's p."}, "notes": ["Our DFT code projects the states on free atoms' orbitals, made orthogonal by Löwdin's method, and our own script averages over energy, so counts and shares are approximate.", "A shell's centre is the mean energy of the middle 80% of its filled states, over all its element's atoms, and its marks are the means around their 10% and 90% points. Its count includes its share of the bonds, so a formally empty shell has one too.", "Energies are from the Fermi level, and states are counted down to −12 eV, or −17 for Hf 5d and Si 3p. A shell may have gaps between its marks, so its centre is a mean and needn't be a level. Weight in a distant band can pull a mark far out, and the centre too.", "Densities of states are of both spins, and are converged to about 5%, except beside narrow peaks and in dips. Those at the Fermi level are averaged over about 0.1 eV, so beside a steep edge they take in its tail.", "The rest of the states lies in shells that aren't named, such as most elements' outer s, or in no orbital, as between the atoms. Most metals' empty p shells aren't projected on, so their neighbours' counts and shares take in part of that weight.", "These states are calculated without spin–orbit coupling, which would split Hf 5d and Ir 5d."], "values": {"filled_shells": {"Hf 5d": {"electrons_per_atom": 2.9, "centre_eV": -2.69, "lower_mark_eV": -7.4, "upper_mark_eV": -0.2}, "Ir 5d": {"electrons_per_atom": 8.1, "centre_eV": -3.78, "lower_mark_eV": -6.5, "upper_mark_eV": -1.5}, "Si 3p": {"electrons_per_atom": 2.8, "centre_eV": -4.69, "lower_mark_eV": -8.0, "upper_mark_eV": -0.9}}, "states_at_the_fermi_level_per_eV_per_atom": 0.46, "mean_states_per_eV_per_atom_in_ranges_from_the_fermi_level": {"−1.5 to 0 eV": 0.55, "−0.3 to 0 eV": 0.55, "0 to 0.3 eV": 0.29, "0 to 1.5 eV": 0.29}, "shares_at_the_fermi_level_percent": {"Hf 5d": 46, "Ir 5d": 26, "Si 3p": 16, "the rest": 11}, "states_at_the_fermi_level_per_eV_per_atom_of_its_element": {"Hf 5d": 1.06, "Ir 5d": 0.3, "Si 3p": 0.19}}, "structure": {"origin_choice": 2, "cell": {"a": 3.957, "c": 9.949}, "sites": [["Hf", "2c", 0.25, 0.25, 0.2369], ["Ir", "2a", 0.75, 0.25, 0], ["Ir", "2c", 0.25, 0.25, 0.6332], ["Si", "2b", 0.75, 0.25, 0.5], ["Si", "2c", 0.25, 0.25, 0.8636]], "relaxed_in": "r²SCAN", "starting_structure": "a calculated one from the Alexandria database"}, "ground_state": {"method": "r²SCAN", "program": "our DFT code", "energy_above_hull_meV_per_atom": 71, "magnetic_order": "none"}, "notes_on_the_results": {"notes": ["Within 1.5 eV of the Fermi level the density of states, per eV and atom and averaged over about 0.1 eV, is highest (0.64) at −0.80 eV. Within 1.5 eV of the Fermi level it is lowest (0.23) at +1.30 eV."]}, "run_times": {"this_property": ["Our DFT code, r²SCAN single point with density of states (10 atoms, 324 k-points, 2,023-point k-mesh for the density of states): 16 s on 16 vCPUs (AMD EPYC)."]}}